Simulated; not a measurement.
{"formula": "Sr3Sn2O7", "space_group": "I4/mmm", "property": "Seebeck coefficient against doping and temperature", "of": {"carriers": "holes"}, "method": {"name": "Boltzmann equation at a constant relaxation time, on r²SCAN's bands with spin–orbit coupling", "program": "The DFT code and BoltzTraP2 26.3.1", "known_error": "In our only tests with gaps over 1 eV in r²SCAN, on three oxides and TiCoSb, whose gaps reach 2.2 eV, it fell short of all 14 measured coefficients, typically by a third. Our checks add no k-points between the lines that a note describes, so a value can occasionally be off by several times what they show, above all where many bands cross near an edge, as in a supercell."}, "notes": ["Each mass is that of one parabolic band with as many holes and the same conductivity or Seebeck coefficient.", "The values without an axis are for grains of all orientations side by side.", "While one sign of carrier conducts, the coefficient depends on how the relaxation time changes with energy, and not on its length. The second set of values has scattering in proportion to the density of states, which in doped crystals missed measurements by more, nearly always falling short, and sometimes had the wrong sign.", "Doping only moves the Fermi level in the static crystal's bands, which is crude at 10²¹ per cm³. Phonon drag and polarons are left out, and whether the crystal can be so doped or so heated isn't calculated.", "The remaining notes are on the crystal's structure and ground state.", "The gap in r²SCAN is typically 20 to 30% too narrow, by our tests."], "caution": "Some of these results are doubtful; see the notes after them.", "values": {"net_doping_per_cm3": [1e+18, 1e+19, 1e+20, 1e+21], "seebeck_coefficient_microvolt_per_K": {"300 K": [626, 428, 235, 89], "600 K": [748, 549, 354, 181], "900 K": [817, 619, 422, 235]}, "seebeck_coefficient_with_scattering_by_density_of_states_microvolt_per_K": {"300 K": [567, 369, 175, 8], "600 K": [671, 473, 277, 106], "900 K": [744, 545, 349, 168]}, "seebeck_coefficient_by_axis_microvolt_per_K": {"a": {"300 K": [637, 439, 248, 113], "600 K": [772, 574, 379, 204], "900 K": [840, 641, 444, 255]}, "c": {"300 K": [618, 420, 225, 64], "600 K": [723, 525, 329, 153], "900 K": [788, 590, 393, 206]}}, "conductivity_over_relaxation_time_1e18_per_ohm_m_s": {"300 K": [0.015, 0.15, 1.4, 8.5], "600 K": [0.0086, 0.086, 0.83, 6.8], "900 K": [0.0066, 0.066, 0.65, 5.9]}, "conductivity_over_relaxation_time_by_axis_1e18_per_ohm_m_s": {"a": {"300 K": [0.0095, 0.094, 0.9, 6.4], "600 K": [0.0065, 0.064, 0.63, 5.6], "900 K": [0.0055, 0.055, 0.55, 5.3]}, "c": {"300 K": [0.025, 0.25, 2.4, 13], "600 K": [0.013, 0.13, 1.2, 9.3], "900 K": [0.0086, 0.086, 0.85, 7.3]}}, "fermi_level_below_the_valence_band_top_eV": {"300 K": [-0.13, -0.07, 0.0, 0.08], "600 K": [-0.33, -0.21, -0.09, 0.04], "900 K": [-0.56, -0.38, -0.2, -0.01]}, "conductivity_mass_in_electron_masses": {"300 K": [1.9, 1.9, 2.0, 3.3], "600 K": [3.3, 3.3, 3.4, 4.1], "900 K": [4.3, 4.3, 4.3, 4.7]}, "seebeck_mass_in_electron_masses": {"300 K": [2.8, 2.8, 2.8, 3.1], "600 K": [3.6, 3.6, 3.6, 4.1], "900 K": [4.1, 4.1, 4.1, 4.3]}, "highest_power_factor_over_relaxation_time_1e10_W_per_m_K2_s": {"300 K": 8.7, "600 K": 22, "900 K": 33}, "doping_at_that_power_factor_per_cm3": {"300 K": 2e+20, "600 K": 1e+21, "900 K": 1e+21}, "seebeck_coefficient_at_that_power_factor_microvolt_per_K": {"300 K": 168, "600 K": 181, "900 K": 235}, "gap_of_these_bands_eV": 2.97}, "structure": {"cell": {"a": 4.063, "c": 20.671}, "sites": [["Sr", "2a", 0, 0, 0], ["Sr", "4e", 0, 0, 0.1857], ["Sn", "4e", 0, 0, 0.4011], ["O", "2b", 0, 0, 0.5], ["O", "4e", 0, 0, 0.3021], ["O", "8g", 0, 0.5, 0.097]], "relaxed_in": "r²SCAN", "starting_structure": "a calculated one from the Alexandria database"}, "ground_state": {"method": "r²SCAN", "program": "dft", "energy_above_hull_meV_per_atom": 14, "magnetic_order": "none"}, "notes_on_the_results": {"notes": ["The bands have a gap of 2.97 eV, against a gap of 2.96 eV without spin–orbit coupling.", "Within 0.3 eV of their top, the valence bands have maxima at the zone-boundary point k = (0.5, 0.5, 0) (2 valleys), at the zone-boundary point k = (0.5, 0.5, 0.5) (2 valleys, 0.26 eV lower) and at the zone-boundary point k = (0.5, 0.5, 0.5) (2 valleys, 0.29 eV lower). Here k is in the reciprocal axes of the conventional cell. Valleys with a barrier of under 15 meV between them count as one. Where two bands cross, the interpolation can make the crossing look like a valley.", "The sums count the calculated bands' states within 1.2 eV of the band edges, with BoltzTraP2's limit on the Fermi function's argument (fd._FD_XMAX) set to 60. For the second set, our script finds the mean squared velocity at each energy in bins of 0.005 meV, on up to eight randomly shifted k-meshes.", "BoltzTraP2 interpolated the bands from 280 k-points that symmetry leaves distinct, and misses further points near the edges by about 2 meV. The crystal's lattice planes lie up to 10.3 Å apart, so each k-point near a band edge was put on a line of 12 across the zone, at right angles to those planes. As a check, the sums were repeated with lines of half as many, and with a Fourier series that is smoother from one line to the next, each time with other random shifts. That changes the given tables of Seebeck coefficients and conductivities by 5% or less, with a coefficient's size taken as at least 86 μV/K and at most 500.", "The highest power factor is sought among the dopings of 10¹⁷ to 10²¹ per cm³ that give the coefficient the carriers' own sign, and leave the Fermi level within 0.5 eV of the gap. At 600 and 900 K it is still rising at one of those limits.", "The remaining notes are on the crystal's structure and ground state.", "Another structure of this formula, one from the Materials Project in space group Cmcm, lies 13 meV per atom below the crystal."]}, "run_times": {"this_property": ["r²SCAN+SOC single point with band energies, 3 runs (12 atoms, 64 k-points): from 11 s (bands at 26 k-points) to 24 s (bands at 89 k-points) on 16 vCPUs (AMD EPYC), summing to 47 s.", "r²SCAN+SOC single point with band energies (12 atoms, 64 k-points, bands at 181 k-points): 95 s on 4 vCPUs (Intel Xeon).", "BoltzTraP2, band interpolation and Boltzmann transport, 3 runs (12 atoms, 11 bands): from 14 s (183 irreducible k-points) to 19 s (280 irreducible k-points) on 4 vCPUs (AMD EPYC), summing to 49 s.", "BoltzTraP2, band interpolation and search for valleys (12 atoms, 11 bands, 105 irreducible k-points): 3 s on 4 vCPUs (AMD EPYC).", "Together these used 22 vCPU-minutes."]}}